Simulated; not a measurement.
{"reaction": "AlCl3(PH3) → AlCl3 + PH3", "what": "Loss of PH3 from trichloro(phosphine)aluminium as a neutral molecule, in the gas", "ligands": {"PH3": "phosphine"}, "about": "Each species is calculated as one uncharged molecule in vacuum, in its lowest form found, whatever its form in a real solid, liquid or vapour. Molecules are chosen to fill series, and some have never been made.", "series": ["Loss of PH3 from MCl3(PH3) as a neutral molecule, in the gas", "Loss of L from AlCl3L as a neutral molecule, in the gas", "Loss of PH3 from Al(PH3)Z3 as a neutral molecule, in the gas"], "method": {"program": "The DFT code, in Gaussian basis sets, with all electrons and scalar relativity (X2C).", "structures": "Shapes, conformers and spins were searched with the learned potential OrbMol-v2. The lowest few of each spin were then relaxed in PBE0-D3(BJ), which also gave the harmonic vibrations. That used x2c-TZVPPall on C and H, and the energies' basis on other atoms.", "energies": "Single points on those structures, each with a search for lower electronic states, in x2c-TZVPPall (quadruple zeta from K on) with added diffuse functions, and with no counterpoise correction. Open shells are unrestricted, and so is a singlet where that lowers it. Each species has the spin that is lowest in ωB97M-V, which is the main method. ωB97M(2) is a double hybrid.", "CCSD(T)": "On restricted Hartree–Fock orbitals, in x2c-TZVPPall, plus MP2's change on going to x2c-QZVPPall with added diffuse functions. Hf to Hg instead have cc-pwCVTZ-PP and cc-pwCVQZ-PP, with core potentials. The valence is correlated, with any shells just under it, and the rest is frozen. It isn't extrapolated to a complete basis.", "thermal_terms": "An ideal gas at 1 bar, of rigid rotors with PBE0-D3(BJ)'s unscaled harmonic vibrations. The entropy of modes under about 100 cm⁻¹ is damped by Grimme's formula. Only one conformer counts, so entropies and free energies of floppy molecules are rough. All the methods share these terms, and the spin–orbit shift.", "charges_and_bond_orders": "Intrinsic charges and spin populations come from the DFT code's own form of intrinsic atomic orbitals, and bond orders are Wiberg–Mayer indices in similar orbitals.", "spin_orbit_coupling": "Only degenerate radicals' first-order lowering is counted, from their PBE0 orbitals, or for a free atom from the DFT code's built-in PBE atom."}, "check_against_measurements": "On 25 measured binding enthalpies of neutral ligands (mostly CO on transition metals, and amines and ethers on group 13), ωB97M-V is off by a mean of 13 kJ/mol (12%), and misses the marks that were set beforehand. Its changes between like molecules are 52% off, and 23 of the 27 clear ones have the right sign. The other methods' mean errors are PBE0-D3(BJ) 14% (a miss), r²SCAN-D4 17% (a miss), ωB97M(2) 27% (a miss), CCSD(T) 9.9% on 18. CCSD(T)'s leaves out 2 cases with a free Cu atom or opposed spins, withheld by a rule made after this check showed that such values can be far off.", "check_of_the_search": "Of 139 random reactions that were searched again, with 2.5 times the effort and other random starts, 0 of 263 species and 2 of 32 saddles came out over 4 kJ/mol lower. The largest fall in a barrier was 41 kJ/mol (13%). The reaction enthalpies moved by a mean of 0.1 kJ/mol (0.04%). That leaves out 1 whose repeat hadn't ended.", "products_less_reactants": {"enthalpy_at_298_K_kJ_per_mol": {"ωB97M-V": 73.1, "PBE0-D3(BJ)": 85.6, "r²SCAN-D4": 80.3, "ωB97M(2)": 74.9, "CCSD(T)": 73.8}, "agreement": "The 5 values agree on its sign. They span 12 kJ/mol, or 17% of ωB97M-V's.", "its_parts_kJ_per_mol": {"ωB97M-V electronic energy": 80.7, "spin–orbit shift": 0.0, "PBE0-D3(BJ) zero-point energy": -8.3, "heating to 298 K": 0.8}, "PBE0-D3(BJ)_entropy_at_298_K_J_per_mol_K": 137, "ωB97M-V_Gibbs_energy_at_1_bar_kJ_per_mol": {"298 K": 32, "500 K": 3, "700 K": -25}, "D3(BJ)_dispersion's_part_of_PBE0's_value_kJ_per_mol": 11.9}, "the_broken_bond_in_PBE0-D3(BJ)": {"ligand": "PH3", "distances_Å": {"Al–P": 2.474}, "bond_order": 0.53, "relaxed_force_constant_N_per_m": 79, "ligand's_intrinsic_charge_e": 0.34, "ligand's_Bader_charge_e": 0.05, "electronic_energy_to_part_the_unrelaxed_fragments_kJ_per_mol": 124, "their_relaxation_afterwards_kJ_per_mol": {"the rest": -22, "the ligand": -10}}, "ceilings_on_the_rate": {"method": "A rough ceiling, as no path was searched: the equilibrium constant, times the rate at which the two products would rejoin if every collision of hard spheres 5 Å across did so, and at most kT/h. A barrier to rejoining, a change of spin or the need to line up makes the real rate lower, perhaps by powers of ten. It's the forward rate alone, in the high-pressure limit, so a small molecule at a reactor's pressure can be far slower, and a surface far faster. The rates aren't checked against measurements, and an error of 10 kJ/mol changes one 8-fold at 300 °C. The methods share their entropies, whose error can be tenfold too, and isn't in the spread.", "200 °C": {"log10_of_the_rate_per_s": {"ωB97M-V": 9.1, "PBE0-D3(BJ)": 7.7, "r²SCAN-D4": 8.3, "ωB97M(2)": 8.9, "CCSD(T)": 9.0}, "spread_across_methods_in_powers_of_ten": 1.4, "in_ωB97M-V": {"set_by": "the products' parting", "ΔH_kJ_per_mol": 71, "log10_of_the_prefactor_of_exp(−ΔH/RT)_per_s": 16.9}}, "300 °C": {"log10_of_the_rate_per_s": {"ωB97M-V": 10.5, "PBE0-D3(BJ)": 9.4, "r²SCAN-D4": 9.8, "ωB97M(2)": 10.3, "CCSD(T)": 10.4}, "spread_across_methods_in_powers_of_ten": 1.1, "in_ωB97M-V": {"set_by": "the products' parting", "ΔH_kJ_per_mol": 69, "log10_of_the_prefactor_of_exp(−ΔH/RT)_per_s": 16.8}}, "400 °C": {"log10_of_the_rate_per_s": {"ωB97M-V": 11.5, "PBE0-D3(BJ)": 10.5, "r²SCAN-D4": 10.9, "ωB97M(2)": 11.3, "CCSD(T)": 11.4}, "spread_across_methods_in_powers_of_ten": 1.0, "in_ωB97M-V": {"set_by": "the products' parting", "ΔH_kJ_per_mol": 68, "log10_of_the_prefactor_of_exp(−ΔH/RT)_per_s": 16.7}}}, "species": [{"species": "AlCl3(PH3)", "name": "trichloro(phosphine)aluminium", "formula": "H3AlCl3P", "spin": "singlet", "starts_relaxed": {"by the learned potential": 32, "by DFT, until clearly higher": 4}, "in_PBE0-D3(BJ)": {"bonds_to_the_centre": [{"ligand": "Cl", "count": 3, "distances_Å": {"Al–Cl": 2.105}, "bond_order": 0.85, "relaxed_force_constant_N_per_m": 234, "ligand's_intrinsic_charge_e": -0.4}, {"ligand": "PH3", "count": 1, "distances_Å": {"Al–P": 2.474}, "bond_order": 0.53, "relaxed_force_constant_N_per_m": 79, "ligand's_intrinsic_charge_e": 0.34}], "angles_degrees": {"Cl–Al–Cl": [117], "Cl–Al–P": [100]}, "centre's_charge_e": {"intrinsic": 0.86, "Bader": 2.4}, "dipole_moment_D": 5.55, "highest_filled_level_eV": -8.66, "orbital_gap_eV": 7.74, "zero_point_energy_kJ_per_mol": 83.9, "entropy_at_298_K_J_per_mol_K": 387, "strongest_harmonic_infrared_bands_[cm⁻¹,km/mol]": [[159, 25], [302, 32], [386, 56], [573, 289], [980, 46]], "atoms_Å": "Al 0.000 0.000 0.000; Cl 1.430 -1.389 -0.675; Cl -1.204 0.923 -1.459; Cl -0.873 -0.354 1.883; P 1.490 1.889 0.574; H 2.465 1.665 1.563; H 2.288 2.421 -0.455; H 0.891 3.062 1.067"}}, {"species": "AlCl3", "name": "aluminium trichloride", "formula": "AlCl3", "spin": "singlet", "starts_relaxed": {"by the learned potential": 16, "by DFT, until clearly higher": 3}, "in_PBE0-D3(BJ)": {"bonds_to_the_centre": [{"ligand": "Cl", "count": 3, "distances_Å": {"Al–Cl": 2.068}, "bond_order": 0.96, "relaxed_force_constant_N_per_m": 283, "ligand's_intrinsic_charge_e": -0.35}], "angles_degrees": {"Cl–Al–Cl": [120]}, "centre's_charge_e": {"intrinsic": 1.05, "Bader": 2.4}, "dipole_moment_D": 0.0, "highest_filled_level_eV": -9.4, "orbital_gap_eV": 7.9, "zero_point_energy_kJ_per_mol": 12.7, "entropy_at_298_K_J_per_mol_K": 313, "strongest_harmonic_infrared_bands_[cm⁻¹,km/mol]": [[143, 14], [202, 31], [624, 345]], "atoms_Å": "Al 0.000 0.000 0.000; Cl 0.428 1.221 -1.613; Cl 1.444 -0.356 1.436; Cl -1.870 -0.864 0.178"}}, {"species": "PH3", "name": "phosphine", "formula": "H3P", "smiles": "P", "spin": "singlet"}], "run_times": ["search over shapes, conformers and spins, with the learned potential OrbMol-v2, 3 runs (4 to 8 atoms): 8 to 42 s each on 4 vCPUs (AMD EPYC).", "PBE0-D3(BJ) relaxations and vibrations, in the DFT code, 3 runs (4 to 8 atoms): 8 to 228 s each on 4 vCPUs (AMD EPYC).", "single points in four functionals, with PBE0's charges and bond orders, in the DFT code, 3 runs (4 to 8 atoms): 8 to 64 s each on 4 vCPUs (AMD EPYC).", "CCSD(T) in a triple-zeta basis, and MP2 in a quadruple-zeta one, in the DFT code, 2 runs (4 to 8 atoms): 6 to 36 s each on 8 vCPUs (AMD EPYC).", "CCSD(T) in a triple-zeta basis, and MP2 in a quadruple-zeta one, in the DFT code (4 atoms): 4 s on 4 vCPUs (AMD EPYC).", "PBE0-D3(BJ) single points of the two unrelaxed fragments, in the DFT code (4 atoms): 7 s on 4 vCPUs (AMD EPYC)."]}